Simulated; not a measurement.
{"formula": "BaCa2MgSi2O8", "space_group": "P-3", "property": "lattice thermal conductivity", "of": {"temperature_K": 300}, "method": {"name": "the phonons' Boltzmann equation with three-phonon, four-phonon and isotope scattering, and wave-like tunnelling between branches, on forces from r²SCAN", "program": "The DFT code, phono3py 4.13 and FourPhonon 1.3, with our own scripts for the force constants", "known_error": "In our test of r²SCAN near 300 K on 44 crystals that are bonded in three dimensions, it lay typically 13% above single crystals' measured values and 50% above polycrystals', and one in ten was off by a factor of 2."}, "notes": ["The conductivity is a mean over directions, for the perfect lattice as it is at 0 K, whether or not that survives to this temperature.", "The force constants were fitted to the forces in 100 randomly displaced supercells, with Born charges found by perturbation theory with r²SCAN.", "The strongest bonds set the cubic forces' share, which says little of a loosely held atom.", "The carriers' medians are weighted by the heat that each mode carries, and that of the free path needn't be the product of the other two. These medians follow whichever modes still carry the heat, so more scattering can raise them.", "Branches are counted from the lowest at each wavevector.", "The phonons' mesh has 567 wavevectors, and a listed mode's share of the heat is that of all its equivalent wavevectors together. The modes nearest Γ also stand for the longer waves that the mesh misses, so their shares, and those of the lowest frequencies, depend on the mesh.", "Tunnelling between branches is in the conductivity, and is left out of the shares of the heat and of the medians.", "The grains' walls are taken to scatter every phonon. The values by axis within one grain have the bulk crystal's tunnelling.", "An element's sites are numbered in the order in which the structure lists them.", "Wavevectors q are in the reciprocal axes of the conventional cell.", "The remaining notes are on the crystal's structure and ground state.", "The gap in r²SCAN is typically 20 to 30% too narrow, by our tests."], "caution": "The crystal's structure or ground state is in some doubt; see the notes after the results.", "structure": {"cell": {"a": 5.425, "c": 6.8}, "sites": [["Ba", "1a", 0, 0, 0], ["Ca", "2d", "1/3", "2/3", 0.3407], ["Mg", "1b", 0, 0, 0.5], ["Si", "2d", "1/3", "2/3", 0.7727], ["O", "2d", "1/3", "2/3", 0.0085], ["O", "6g", 0.1163, 0.3544, 0.6752]], "relaxed_in": "r²SCAN", "starting_structure": "a measured one from the Crystallography Open Database"}, "values": {"conductivity_W_per_m_K": 3.4, "conductivity_by_axis_W_per_m_K": {"a": 3.2, "b": 3.2, "c": 3.7}, "isotopically_pure_conductivity_W_per_m_K": 3.4, "conductivity_in_100_nm_grains_W_per_m_K": 2.7, "conductivity_by_axis_within_one_100_nm_grain_W_per_m_K": {"a": 2.5, "b": 2.5, "c": 3.1}, "frequency_below_which_heat_is_carried_in_100_nm_grains_cm-1": {"50%": 107, "90%": 342}, "percent_of_heat_by_the_lowest_three_branches_in_100_nm_grains": 48, "lattice_thermal_diffusivity_mm2_per_s": 1.4, "isochoric_heat_capacity_MJ_per_m3_K": 2.42, "heat_carriers": {"median_free_path_nm": 11, "median_speed_km_per_s": 2.8, "median_lifetime_ps": 4.9, "percent_of_heat_capacity_that_carries_half_the_heat": 0.94}, "frequency_below_which_heat_is_carried_cm-1": {"50%": 69, "90%": 276}, "percent_of_heat_by_frequency_cm-1": {"0 to 50": 26, "50 to 100": 31, "100 to 150": 15, "150 to 200": 8, "200 to 250": 7, "250 to 300": 4, "300 to 350": 2, "350 to 400": 2, "400 to 450": 2, "over 450": 3}, "percent_of_heat_by_branch": {"1": 17, "2": 22, "3": 20, "4": 5, "5": 5, "6": 2, "7 to 42": 28}, "modes_that_carry_the_most_heat": [{"branch": 3, "at": "q = (1/9, 0, 0)", "equivalent_wavevectors": 6, "frequency_cm-1": 52, "speed_km_per_s": 5.8, "lifetime_ps": 15, "percent_of_heat": 8.1}, {"branch": 2, "at": "q = (1/9, 0, 0)", "equivalent_wavevectors": 6, "frequency_cm-1": 32, "speed_km_per_s": 4.0, "lifetime_ps": 27, "percent_of_heat": 6.9}, {"branch": 1, "at": "q = (1/9, 0, 0)", "equivalent_wavevectors": 6, "frequency_cm-1": 27, "speed_km_per_s": 3.2, "lifetime_ps": 28, "percent_of_heat": 4.5}, {"branch": 3, "at": "q = (0, 1/9, 1/7)", "equivalent_wavevectors": 6, "frequency_cm-1": 70, "speed_km_per_s": 5.4, "lifetime_ps": 7.0, "percent_of_heat": 2.7}, {"branch": 3, "at": "q = (0, 0, 1/7)", "equivalent_wavevectors": 2, "frequency_cm-1": 54, "speed_km_per_s": 7.4, "lifetime_ps": 8.9, "percent_of_heat": 2.5}, {"branch": 2, "at": "q = (0, 1/9, 1/7)", "equivalent_wavevectors": 6, "frequency_cm-1": 46, "speed_km_per_s": 4.0, "lifetime_ps": 11, "percent_of_heat": 2.3}, {"branch": 2, "at": "q = (1/9, 0, 1/7)", "equivalent_wavevectors": 6, "frequency_cm-1": 46, "speed_km_per_s": 3.9, "lifetime_ps": 11, "percent_of_heat": 2.3}, {"branch": 1, "at": "q = (0, 0, 1/7)", "equivalent_wavevectors": 2, "frequency_cm-1": 27, "speed_km_per_s": 3.6, "lifetime_ps": 32, "percent_of_heat": 2.1}], "heat_capacity_weighted_anharmonic_linewidth_percent_of_frequency": 2.2, "cubic_forces_at_classical_thermal_displacements_percent_of_harmonic": 14, "four_phonon_percent_of_heat_carrying_phonons_scattering": 13, "tunnelling_percent_of_conductivity": 13}, "ground_state": {"method": "r²SCAN", "program": "dft", "energy_above_hull_meV_per_atom": 0, "magnetic_order": "none"}, "notes_on_the_results": {"notes": ["The conductivity would be 15% higher without four-phonon scattering, and unchanged in the relaxation-time approximation.", "Our own correction for the longest sound waves, which phono3py's mesh samples poorly, gives 14% of the conductivity.", "Tunnelling isn't calculated again for the mean values without four-phonon scattering, with one isotope of each element and in grains, but is held at 0.43 W/(m K).", "By the fitted force constants, the lowest optical mode at Γ is 89 cm⁻¹, moving the atoms mostly perpendicular to c, with 60% of its kinetic energy on Ba and 27% on O (20% on O1); and the lowest mode of the waves that double the cell, at L, is 50 cm⁻¹, moving the atoms mostly perpendicular to c, with 62% of its kinetic energy on Ba and 25% on O (23% on O2).", "A separate calculation of its harmonic spectrum, by frozen waves, found no imaginary mode at its own wavevectors.", "The remaining notes are on the crystal's structure and ground state.", "Learned potentials relaxed some other structures of this formula and put them higher, and DFT didn't calculate them, so one may still be lower."]}, "run_times": {"this_property": ["Drawing of randomly displaced supercells: 2 s on 4 vCPUs (AMD EPYC).", "r²SCAN single point, 40 runs: from 13 s (42 atoms, 2×2×2 k-mesh) to 35 s (70 atoms, 4 k-points) on 4 vCPUs (AMD EPYC), summing to 13 min.", "r²SCAN single point, 64 runs: from 8 s to 20 s (both of those: 70 atoms, 6 k-points) on 16 vCPUs, summing to 12 min.", "r²SCAN DFPT permittivity and Born charges with their ground state (14 atoms, 72 k-points, further k-points of its own for the field's response): 7 s on 16 vCPUs (AMD EPYC).", "phono3py and FourPhonon, phonon Boltzmann transport with three-phonon scattering and randomly sampled four-phonon processes, after a fit of force constants to given forces (14 atoms, 567 three-phonon q-points): 3.8 min on 16 vCPUs (AMD EPYC).", "Together these used 5.0 vCPU-hours."]}}